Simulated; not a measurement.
{"formula": "La2Zn4Al3Sn", "space_group": "P-4m2", "property": "optical response and colour of a metal", "method": {"name": "r²SCAN", "program": "dft", "known_error": "In our tests on 21 metals, its reflectance near 633 nm missed the measured one by 4 percentage points in the median, but by 19 to 28 in copper, TiN and AuAl₂, and in an earlier test by 38 in VN."}, "notes": ["The spectrum is that of independent particles, without local fields or spin–orbit coupling. The free electrons' damping isn't calculated, but taken as 0.1 eV. The transitions between bands are smeared by 0.1 eV, and their lifetimes, which would smooth peaks and dips, are left out.", "A reflectance is a flat surface's at normal incidence, and the colour is that of its mirror reflection in daylight. They and ε are means over polarisations. The film is free-standing and has that mean ε, and the sunlight is AM1.5G. The sphere is far smaller than the wavelength, and a value for a range is a mean over photon energy.", "r²SCAN misplaces the f levels of La, so the transitions from or to them are unreliable.", "The lowest plasmon is taken as the first energy at which ε₁ rises through zero with an ε₂ under 2, or under 5 if that zero is sharp. The strongest peak of energy loss can lie far higher. Over 8 eV ε₁ often grazes zero, so the plasmon can be many eV wide, and another zero could have counted. Its energy hasn't been tested against measurement."], "structure": {"cell": {"a": 4.373, "c": 10.812}, "sites": [["La", "2g", 0, 0.5, 0.2402], ["Zn", "1a", 0, 0, 0], ["Zn", "1b", 0.5, 0.5, 0], ["Zn", "2g", 0, 0.5, 0.6469], ["Al", "1c", 0.5, 0.5, 0.5], ["Al", "2g", 0, 0.5, 0.8758], ["Sn", "1d", 0, 0, 0.5]], "relaxed_in": "r²SCAN", "starting_structure": "a calculated one from the Alexandria database"}, "values": {"unscreened_plasma_energy_of_free_electrons_eV": 3.75, "least_unscreened_plasma_energy_over_polarisations_eV": 2.49, "polarisation_of_plasmon_and_onset": "across c", "lowest_plasmon_eV": 13.06, "interband_onset_eV": null, "reflectance_percent": {"450 nm": 59, "550 nm": 58, "633 nm": 61, "650 nm": 60}, "permittivity_at_633_nm": {"ε1": -2.6, "ε2": 29}, "interband_ε2": {"0.5 eV": 68, "0.75 eV": 46, "1 eV": 35, "1.25 eV": 31, "1.5 eV": 30, "2 eV": 28, "3 eV": 17, "5 eV": 7.5}, "plasmonic_quality_−ε1/ε2_at_633_nm": 0.09, "colour_CIELAB": {"L*": 81, "a*": 2, "b*": 0, "C*": 2}, "sunlight_absorbed_by_an_opaque_piece_percent": 39, "daylight_through_a_10_nm_film_percent": 17, "width_of_hyperbolic_range_eV": 0.0, "absorption_of_a_small_sphere_in_water_um2_per_um3": {"400 to 700 nm": 12, "700 to 1350 nm": 4.4}, "mean_interband_ε2_from_800_to_2500_nm": 39}, "ground_state": {"method": "r²SCAN", "program": "dft", "energy_above_hull_meV_per_atom": 34, "magnetic_order": "none"}, "notes_on_the_results": {"notes": ["The free electrons' plasma energy is 3.75 eV (4.2 across c and 2.5 along c). The plasmon is given for light polarised across c, where the crystal conducts best. That polarisation's ε₁ first rises through zero at 1.21 eV, but with an ε₂ of 30 that is too damped to count as a plasmon. The lowest zero that is sharp, or has little loss, is the plasmon at 13.06 eV.", "For light polarised across c, the ε₂ of the transitions between bands is already over 1 at 0.3 eV, the lowest energy that is looked at, so no onset is given. A clear window, in which it stays under 1 just above the plasmon, is looked for only where the plasmon lies under 5 eV.", "At 633 nm, depending on the polarisation, it reflects 63% across c and 57% along c, a contrast of 6 points.", "The absorption of a small sphere of it in water has no strong, clear peak between 0.5 and 5 eV, but rises to 68 μm² per μm³ by 5 eV. The sphere's plasmon needs ε₁ near −3.5 and a small ε₂.", "From 0.79 eV to 1.20 eV, ε₁ is negative for one polarisation and positive for another, and that is the widest of several such stretches. But to count as hyperbolic it has to be larger in size than ε₂ in both, and no such range is 0.05 eV wide. Within that stretch it comes nearest at 1.11 eV, where ε is −4.1 + 31i across c and 4.4 + 34i along c."]}, "run_times": {"this_property": ["r²SCAN single point with independent-particle optics (10 atoms, 294 k-points, 147-point k-mesh for the optics, 131 bands, k·p interpolation between the k-points): 76 s on 4 vCPUs (AMD EPYC)."]}}